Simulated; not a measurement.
{"material": "P2₁3 CoSi(100) on Pm-3m NbO(100)", "family": "joints between two conductors", "design": {"substrate": "NbO", "film": "CoSi", "fit": 1}, "method": "One abrupt interface between two stoichiometric slabs in vacuum, at 0 K, with the film strained to the substrate. Indices are on the axes of each space group's standard setting. Each crystal was relaxed beforehand in r²SCAN+rVV10 in VASP. The learned potential PET-MAD ranked its faces and endings, and with D3 chose the arrangement, and but for magnetic metals and some other magnets set the film's thinning and inner displacements and each slab's far face, which DFT holds as they are. r²SCAN+rVV10 in our DFT code (PAW, 480 eV, dipole correction) relaxed up to 6 Å on each side of the interface, and the same atoms of each slab alone, for up to three pairs of endings. The values are those of the pair with the highest work of separation less the cost of its two cuts, which is the potential's less what the bare slabs gain in DFT.", "check_against_measurements": {"summary": "The works were compared with published values for 30 pairs. The 6 pairs of solid elements, whose values rest on estimated surface energies, were 0.27 J/m² off (root mean square), but the 24 of a metal on a carbide, nitride or boride, mostly measured as liquid drops and then raised by 28% (the median by which the solid metals' calculated surface energies exceed their liquids' measured surface tensions), were 1.3 J/m² too high on average, and their differences hardly beat predicting none (1.15 against 1.26 J/m²). The work functions of 41 faces, nearly all of elements, were 0.31 eV off, and 0.11 eV too low on average. Works between other compounds, and the distance, are unchecked. About a fifth of the library was added after this comparison: most of its magnets, ordered alloys and semimetals, every crystal of over 24 atoms, and those with Pr, Nd or a noble gas.", "properties": {"work of separation": {"bar": "missed, with an error in a change of 1.18 J/m², against a bar of 0.45 and 1.44 for predicting no change", "least_change_taken_as_resolved": "1.45 J/m²"}, "contact potential": {"bar": "missed, with an error in a change of 0.41 eV, against a bar of 0.30 and 0.82 for predicting no change", "least_change_taken_as_resolved": "0.45 eV"}}}, "warnings": ["Nothing tests how far the two crystals would react in time, or whether this interface could be grown. Other faces, endings or oxygen contents can give very different values."], "substrate": {"formula": "NbO", "space_group": "Pm-3m", "lattice_lengths_A": [4.208, 4.208, 4.208], "face": "(100)", "cells_in_the_ending": 1, "outer_planes_before_relaxing": "Nb₂O, NbO₂ at 2.1 Å", "on_the_relaxed_bare_face": "each element's outermost atom lies at a depth of 0.0 Å for O and 0.4 Å for Nb", "bare_work_function_eV": 3.38}, "film": {"formula": "CoSi", "space_group": "P2_13", "lattice_lengths_A": [4.376, 4.376, 4.376], "face": "(100)", "cells_in_the_ending": 1, "outer_planes_before_relaxing": "CoSi, CoSi at 0.9 Å, CoSi at 2.2 Å", "on_the_relaxed_bare_face": "each element's outermost atom lies at a depth of 0.0 Å for Si and 0.0 Å for Co", "note": "The lattice lengths are the unstrained crystal's, and the bare levels the strained film's.", "bare_work_function_eV": 4.63}, "fit": "1 cell of CoSi(100) on 1 of NbO(100), with [001] along [010], in 17.7 Å² and 42 atoms; the film is strained by −3.8% and −3.8% in the plane and +3.6% along its normal", "values": {"work_of_separation_J_per_m2": 4.33, "shortest_distance_across_A": 2.41, "contact_potential_eV": 1.25}, "standard_errors": {}, "definitions": {"work_of_separation_J_per_m2": "The energy to part the interface into two relaxed slabs, with the film still strained.", "shortest_distance_across_A": "The shortest distance between an atom of the substrate and one of the film.", "contact_potential_eV": "The film's work function less the substrate's, on the bare faces that join."}, "search": ["the learned potential PET-MAD, with D3's dispersion, relaxed 32 placings of 2 pairs of endings, and has a work of separation of 4.43 J/m² for this one", "NbO ends, before relaxing and in one cell of its face, in Nb₂O, NbO₂ at 2.1 Å", "CoSi ends, before relaxing and in one cell of its face, in CoSi, CoSi at 0.9 Å, CoSi at 2.2 Å", "CoSi is chiral, and the search may have laid it in either hand"], "other_endings": [], "bonding": "shortest distance across 2.41 Å (Co–Nb, the film's atom first); contacts within 1.17 times their covalent radii and 0.7 Å of both atoms' shortest: Co–Nb 22.6 per nm² at 2.41–3.28 Å, Si–Nb 16.9 per nm² at 2.59–2.91 Å", "structure": {"cell_A": [[4.208, 0.0, 0.0], [0.0, 4.208, 0.0], [0.0, 0.0, 38.4]], "symbols": "Nb O O Nb Nb O Nb O O Nb Nb O Nb O O Nb Nb O Co Si Si Co Co Si Si Co Co Si Si Co Co Si Si Co Co Si Si Co Co Si Si Co", "substrate_atoms": 18, "positions_from_the_learned_potential_A": [[2.1, 2.12, 6.97], [2.1, 0.01, 6.84], [4.2, 2.11, 6.84], [4.2, 2.11, 8.86], [2.1, 4.2, 8.86], [4.2, 0.01, 9.03], [2.1, 2.11, 11.13], [2.09, 0.01, 11.05], [4.2, 2.11, 11.05], [4.2, 2.11, 13.17], [2.11, 4.19, 13.15], [0.0, 0.01, 13.17], [2.11, 2.1, 15.23], [2.12, 4.21, 15.23], [0.0, 2.11, 15.3], [4.16, 2.12, 17.48], [2.08, 4.17, 17.33], [0.02, 0.03, 17.13], [0.09, 0.32, 31.49], [0.9, 2.42, 31.56], [2.19, 0.37, 30.84], [3.03, 2.44, 30.6], [0.97, 3.3, 29.3], [0.12, 1.15, 29.33], [3.04, 3.27, 28.47], [2.18, 1.21, 28.39], [0.08, 0.34, 27.1], [0.93, 2.48, 27.06], [2.21, 0.38, 26.23], [3.07, 2.44, 26.17], [0.97, 3.31, 24.85], [0.12, 1.16, 24.8], [3.04, 3.27, 23.97], [2.19, 1.2, 23.92], [0.08, 0.33, 22.63], [0.94, 2.47, 22.55], [2.22, 0.38, 21.72], [3.08, 2.43, 21.69], [0.96, 3.32, 20.39], [0.1, 1.19, 20.18], [3.06, 3.32, 19.57], [2.19, 1.23, 19.43]], "relaxed_positions_A": [[2.1, 2.12, 6.97], [2.1, 0.01, 6.84], [4.2, 2.11, 6.84], [4.2, 2.11, 8.86], [2.1, 4.2, 8.86], [4.2, 0.01, 9.03], [2.1, 2.11, 11.13], [2.09, 0.01, 11.05], [4.2, 2.11, 11.05], [4.21, 2.11, 13.17], [2.11, 4.22, 13.15], [0.0, 0.01, 13.17], [2.11, 2.11, 15.23], [2.11, 4.21, 15.21], [0.01, 2.11, 15.27], [4.15, 2.13, 17.46], [2.08, 4.2, 17.34], [0.02, 0.03, 17.08], [0.06, 0.3, 31.54], [0.87, 2.4, 31.61], [2.16, 0.35, 30.88], [3.0, 2.42, 30.64], [0.94, 3.28, 29.35], [0.09, 1.13, 29.37], [3.01, 3.25, 28.51], [2.15, 1.19, 28.44], [0.05, 0.32, 27.15], [0.9, 2.46, 27.1], [2.18, 0.36, 26.27], [3.04, 2.42, 26.22], [0.94, 3.29, 24.9], [0.09, 1.14, 24.84], [3.01, 3.25, 24.01], [2.16, 1.18, 23.95], [0.05, 0.31, 22.64], [0.9, 2.45, 22.57], [2.18, 0.36, 21.73], [3.04, 2.41, 21.69], [0.93, 3.3, 20.36], [0.08, 1.16, 20.2], [3.04, 3.3, 19.57], [2.17, 1.22, 19.41]], "largest_force_eV_per_A": 0.015}, "run_times": ["structure search with the learned potential PET-MAD and D3 (42 atoms): 161 s on 16 vCPUs (AMD EPYC).", "r²SCAN+rVV10 relaxation of a slab in our DFT code, 3 runs (18 to 42 atoms): 30 to 98 s each on 16 vCPUs (AMD EPYC, Intel Xeon).", "r²SCAN+rVV10 single point of a slab in our DFT code, 3 runs (18 to 42 atoms): 11 to 80 s each on 16 vCPUs (AMD EPYC, Intel Xeon)."]}